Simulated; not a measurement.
{"formula": "W5Mo6Al", "space_group": "Immm", "property": "relaxed structure and formation energy", "method": {"name": "r²SCAN", "program": "dft", "known_error": "On alloys and other crystals with few anions or none in our tests, it missed measured formation enthalpies by 0.05 eV per atom and volumes by 1.5% on average. Its competing phases and elements may have used any of our builds. Put on one zero, their energies agreed within 0.13 meV per atom in nine of ten, but about one magnetic run in fifty ended in another state."}, "notes": ["A learned potential took the relaxation's first steps, and DFT finished it. No distortion of lower symmetry was looked for, except any that an order of spins or orbitals brings, so the crystal may be unstable against one.", "The values with spin–orbit coupling rest on a further run, with no atom moved. All the others leave it out.", "The hull is built from a list of measured and predicted phases of these elements, in the same method. Most of those were relaxed by a learned potential and then loosely by DFT, which in a few left the potential's cell as it was.", "In our tests the cohesive energies of 22 transition metals missed by 0.4 eV per atom on average, and a compound carries its elements' errors in proportion.", "The states at the Fermi level are averaged over about 0.1 eV.", "A label such as W1 counts that element's sites, in the structure's order.", "The formation energy is relative to bcc W, bcc Mo and fcc Al.", "Our list of phases has no other structure of this formula, so none was compared."], "values": {"formation_energy_eV_per_atom": -0.021, "energy_above_hull_meV_per_atom": 68, "cohesive_energy_eV_per_atom": 6.46, "band_gap_eV": 0.0, "states_at_fermi_level_per_eV_per_atom": 0.65, "unenhanced_sommerfeld_coefficient_mJ_per_K2_per_mol_of_atoms": 1.53, "density_g_per_cm3": 13.46, "volume_Å3_per_atom": 15.65, "magnetic_order": "none", "formation_energy_with_spin_orbit_eV_per_atom": -0.014, "band_gap_with_spin_orbit_eV": 0.0, "states_at_fermi_level_with_spin_orbit_per_eV_per_atom": 0.66, "dimensions_of_bonding": 3, "is_polar": false, "nearest_neighbours_Å": {"W–Mo": 2.7, "Mo–Al": 2.75}, "neighbours": {"W1": "8 Mo (4 at 2.71 and 4 at 2.74 Å), 4 W at 3.15 Å and 2 Al at 3.16 Å", "W2": "8 Mo (2 at 2.70, 4 at 2.74 and 2 at 2.75 Å), 2 Al at 3.11 Å and 4 W (2 at 3.16 and 2 at 3.18 Å)", "W3": "8 Mo (2 at 2.71 and 6 at 2.72 Å) and 6 W (2 at 3.15, 2 at 3.16 and 2 at 3.18 Å)", "Mo1": "6 W (2 at 2.70, 2 at 2.71 and 2 at 2.72 Å), 2 Al at 2.75 Å and 6 Mo (1 at 3.10, 4 at 3.16 and 1 at 3.22 Å)", "Mo2": "7 W at 2.71 to 2.75 Å, 1 Al at 2.75 Å and 6 Mo at 3.12 to 3.18 Å", "Al": "8 Mo at 2.75 Å and 6 W (4 at 3.11 and 2 at 3.16 Å)"}, "lowest_mixture_of_other_formulas": [{"formula": "WMo", "space_group": "Pm-3m", "share_of_atoms": 0.444, "formation_energy_eV_per_atom": -0.008, "structure_is_from": "OQMD"}, {"formula": "Mo3Al", "space_group": "Pm-3n", "share_of_atoms": 0.333, "formation_energy_eV_per_atom": -0.257, "structure_is_from": "the Materials Project"}, {"formula": "W7Mo", "space_group": "R-3m", "share_of_atoms": 0.222, "formation_energy_eV_per_atom": -0.003, "structure_is_from": "Alexandria"}], "energy_above_that_mixture_meV_per_atom": 68}, "structure": {"cell": {"a": 4.453, "b": 6.319, "c": 13.345}, "sites": [["W", "2a", 0, 0, 0], ["W", "4i", 0, 0, 0.3376], ["W", "4j", 0.5, 0, 0.1675], ["Mo", "4h", 0, 0.2545, 0.5], ["Mo", "8l", 0, 0.2481, 0.1683], ["Al", "2d", 0.5, 0, 0.5]], "relaxed_in": "r²SCAN", "before_relaxation": {"source": "a calculated one from the Alexandria database", "space_group": "Immm", "cell": {"a": 4.472, "b": 6.352, "c": 13.417}, "sites": [["W", "2a", 0, 0, 0], ["W", "4i", 0, 0, 0.3375], ["W", "4j", 0.5, 0, 0.1673], ["Mo", "4h", 0, 0.254, 0.5], ["Mo", "8l", 0, 0.2484, 0.1683], ["Al", "2d", 0.5, 0, 0.5]]}}, "notes_on_the_results": {"notes": ["No lower state came from starting with parallel or opposed spins."]}, "run_times": {"relaxation_and_ground_state": ["The learned potential PET-MAD, first guess at the structure, which DFT may not use (12 atoms): 17 s on 4 vCPUs (AMD EPYC).", "r²SCAN single point, 9 runs (12 atoms): from 10 s (200 k-points, light settings) to 26 s (200 k-points, spin-polarised, light settings) on 4 vCPUs, summing to 3.1 min.", "r²SCAN single point, 2 runs: 9 s (12 atoms, 480 k-points) and 17 s (24 atoms, 100 k-points, spin-polarised, light settings) on 16 vCPUs (AMD EPYC).", "r²SCAN relaxation, 2 runs (12 atoms): 9 s (192 k-points, 5 steps) and 13 s (480 k-points, 4 steps) on 16 vCPUs (AMD EPYC).", "r²SCAN single point with band energies (12 atoms, 243 k-points, bands at 220 k-points): 10 s on 16 vCPUs (AMD EPYC).", "r²SCAN single point with density of states (12 atoms, 135 k-points, 1,080-point k-mesh for the density of states): 8 s on 16 vCPUs (AMD EPYC).", "r²SCAN+SOC single point with density of states (12 atoms, 135 k-points, 1,080-point k-mesh for the density of states): 27 s on 16 vCPUs (AMD EPYC).", "Together these used 38 vCPU-minutes."]}}